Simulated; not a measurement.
{"formula": "MgPt3B", "space_group": "R-3m", "property": "electric field gradients and quadrupole couplings", "method": {"name": "r²SCAN", "program": "dft", "known_error": "These runs use's own PAW data, which differ from the ground state's."}, "notes": ["The gradients are for atoms at rest. Vzz is the tensor's principal value of largest size. A coupling is the size of eQVzz/h, for the isotope's tabulated quadrupole moment Q (Stone, IAEA, INDC(NDS)-0833, 2021).", "Spin–orbit coupling is left out, which can move the gradients at and beside Pt. In our tests it moved some heavy elements' by next to nothing, and Bi's in Bi₂Se₃ by over half.", "We haven't compared a gradient at Pt with measurement, so the known error doesn't cover it."], "caution": "Some of these results are doubtful; see the notes after them.", "structure": {"cell": {"a": 5.577, "c": 16.302}, "sites": [["Mg", "6c", 0, 0, 0.1069], ["Pt", "18h", 0.1656, 0.8344, 0.4217], ["B", "6c", 0, 0, 0.331]], "relaxed_in": "r²SCAN", "starting_structure": "a calculated one from the Open Quantum Materials Database"}, "values": {"sites": {"Mg": {"Vzz_1e21_V_per_m2": 1.69, "asymmetry": 0.0, "isotope": "25Mg", "quadrupole_coupling_size_MHz": 8.13, "highest_NQR_line_MHz": 2.44}, "Pt": {"Vzz_1e21_V_per_m2": -14.2, "asymmetry": 0.01, "Vzz_axis": "at right angles to c"}, "B": {"Vzz_1e21_V_per_m2": -0.39, "asymmetry": 0.0, "isotope": "11B", "quadrupole_coupling_size_MHz": 0.38, "highest_NQR_line_MHz": 0.19}}}, "ground_state": {"method": "r²SCAN", "program": "dft", "energy_above_hull_meV_per_atom": 24, "magnetic_order": "none"}, "notes_on_the_results": {"notes": ["Among the atoms of Pt, Vzz lies along 3 different directions.", "By Löwdin's projections in the DFT code, Pt's d orbitals hold 9.04 electrons, and dxy + dx²−y² − (dxz + dyz)/2 − dz² is +0.18, with z along the axis of Vzz. These counts move charge from anions to cations, so they compare only between sites with like neighbours, and to about 0.03 electron. A positive imbalance makes Vzz more positive, but uneven p orbitals, which aren't counted, often outweigh it.", "The gradient at Pt is what is left of large parts that cancel.", "At Mg and B, a coarser mesh of k-points may change the gradient by up to a quarter, or by 0.04 × 10²¹ V/m² where it is small."]}, "run_times": {"this_property": ["r²SCAN single point with electric field gradients (10 atoms, 2,700 k-points): 2.2 min on 4 vCPUs (Intel Xeon).", "r²SCAN single point with electric field gradients on a coarser k-mesh as a check (10 atoms, 1,600 k-points): 30 s on 4 vCPUs (Intel Xeon).", "r²SCAN single point (10 atoms, 675 k-points): 24 s on 4 vCPUs (AMD EPYC).", "Together these used 13 vCPU-minutes."]}}